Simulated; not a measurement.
{"formula": "CeVOTe2", "space_group": "C2/m", "property": "plasma frequency and Fermi velocity", "method": {"name": "r²SCAN", "program": "The DFT code and BoltzTraP2 26.3.1", "known_error": "In our tests on 28 metals, its plasma frequencies missed the measured ones by 13% in the median and were mostly too high, most of all in the magnets Fe and FeSn, at 1.7 and 2.6 times the measured."}, "notes": ["BoltzTraP2 interpolated the bands from 713 irreducible k-points. The sums over the Fermi surface are at 300 K, without spin–orbit coupling. The plasma frequency is Drude's, unscreened. All electrons are taken to have one mean free path λ, which isn't calculated. Correlations that make electrons heavier are left out.", "These are the figures of the magnetic order that is given, and can change much with that order.", "Where Ce's 4f states lie at the Fermi level, their correlation can make the real velocity and plasma frequency far lower.", "The remaining notes are on the crystal's structure and ground state.", "r²SCAN leaves the 4f electron of trivalent Ce at the Fermi level, which can make an insulator a metal. A partly filled 4f shell has several states in r²SCAN, and a calculation can end in one that is up to 0.1 eV per atom above the lowest.", "r²SCAN can give a metal moments that are too large, or that the real one lacks, and can choose the wrong order."], "structure": {"cell": {"a": 12.066, "b": 4.053, "c": 9.271, "beta": 93.82}, "sites": [["Ce", "4i", 0.2175, 0, 0.3373], ["V", "2a", 0, 0, 0], ["V", "2d", 0, 0.5, 0.5], ["O", "4i", 0.3308, 0, 0.55], ["Te", "4i", 0.0588, 0, 0.7058], ["Te", "4i", 0.3552, 0, 0.9373]], "relaxed_in": "r²SCAN", "starting_structure": "a calculated one, made by putting other elements into a structure from the Materials Project or the Crystallography Open Database and relaxing it with the learned potential PET-OMat"}, "values": {"plasma_frequency_eV": 1.25, "rms_fermi_velocity_1e5_m_per_s": 1.47, "resistivity_times_mean_free_path_1e-16_ohm_m2": 59.4, "lowest_plasma_frequency_eV": 0.67, "highest_plasma_frequency_eV": 1.6, "resistivity_times_mean_free_path_along_best_axis_1e-16_ohm_m2": 36.7, "resistivity_times_mean_free_path_along_worst_axis_1e-16_ohm_m2": 138, "spin_polarisation_of_current_percent": -2}, "ground_state": {"method": "r²SCAN", "program": "dft", "energy_above_hull_meV_per_atom": 44, "magnetic_order": "ferromagnetic"}, "notes_on_the_results": {"notes": ["The plasma frequency is 1.60 eV along b, 1.29 at 7° from the normal to the bc plane and 0.67 at 7° from c, with a root mean square of 1.25.", "The resistivity times λ is 36.7 × 10⁻¹⁶ Ω m² along b, 62.5 at 5° from [101] and 138 at 20° from [10−1], with a harmonic mean of 59.4.", "The mean plasma frequency is 0.88 eV for the majority spin and 0.89 eV for the minority spin, which add in squares. In these sums the two spins have 0.58 and 0.04 states per eV and atom, with root-mean-square velocities of 1.07 and 4.07 × 10⁵ m/s. With one relaxation time, the current's spin polarisation is 2%, in favour of the minority spin."]}, "run_times": {"this_property": ["r²SCAN single point with band energies, 5 runs (10 atoms, 384 k-points, spin-polarised): from 21 s (bands at 257 k-points) to 71 s (bands at 713 k-points) on 16 vCPUs, summing to 3.6 min.", "BoltzTraP2, band interpolation and Boltzmann transport, 3 runs (10 atoms, 11 bands): from 3 s (111 irreducible k-points) to 5 s (713 irreducible k-points) on 4 vCPUs (Intel Xeon), summing to 11 s.", "Together these used 59 vCPU-minutes."]}}